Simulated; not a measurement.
{"material": "HfO2 with Be on 3.12% of the cation sites and compensating vacancies on 1.56% of the O sites, stress-free", "wanted": "its permittivity, stiffness and piezoelectric constants", "series": ["HfO2 with 1 X on cation sites and 1 anion vacancy, in a cell of 32 formula units, stress-free: the element X changes", "Fluorite oxides with 1 Be on cation sites and 1 anion vacancy, in a cell of 32 formula units, stress-free: the host changes", "HfO2 with n Be on cation sites and n anion vacancies, in a cell of 32 formula units, stress-free: the number n changes"], "method": "Plane-wave PAW DFT in our DFT code, at 0 K, in a neutral periodic cell of 32 formula units, Hf31BeO63, with a smooth cutoff centred at 570 eV (510 in HSE06). Structures were searched with the learned potential PET-MAD, and relaxed on the forces of r²SCAN+rVV10. The cations are in one fixed quasi-random arrangement. Vacancies and guest anions are on the lowest sites that a search of each stress-free phase found. The search for the tetragonal phase leans against forms in which Hf and Zr lose their eighth bond, so such a form can lie lower. The cell's edges are relaxed and its angles held, but for the monoclinic one. Values in r²SCAN, PBEsol, LDA and HSE06 are each relaxed again in that functional, on its own lattice. Gaps are between the last filled and the first empty level on four k-points that include Γ, after a search for lower electronic states. Optical permittivities and Born charges are by perturbation theory, on k-points that our DFT code refines. The ions' harmonic response, the stiffness and the Berry phases are by finite differences on the k-point (¼, ¼, ¼), and in HSE06 on those four points.", "definitions": "Permittivities are relative and at fixed strain, stiffnesses are at fixed field, and piezoelectric constants are the proper ones. All are those of one domain, with no part from moving walls, hopping defects or a change of phase. Axes 1, 2 and 3 are x, y and z, which lie along or near each cell's a, b and c. In the polar phase a is the long axis, and c points along the polarisation as counted from the fluorite structure. The tetragonal phase has a cell like the fluorite's, and its fourfold axis is that of its largest shift, which is usually a. d33f is along c, with the plane across it clamped. A mean is a third of the trace. The effective polar frequency is that at which one vibration with all the Born charges' strength would give the ions' part of the permittivity. The shifts are means along axis 3, for a field or a strain along it, and linearity is tested only there. Coordinations are Hoppe's effective ones.", "known_errors": ["Mean errors of r²SCAN+rVV10 against measurements at room temperature, with marks that were set beforehand: monoclinic and polar fluorites' static permittivity, 17% on 4 values (mark 25%); bulk yttria-stabilised zirconia's static permittivity, 21% on 4 values (mark 20%) and 44% on 1 change with doping, which misses; doped tetragonal and cubic films' static permittivity, 41% on 6 values (mark 25%), which misses; yttria-stabilised zirconia's optical permittivity, 9% on 1 value (mark 10%).", "For HfO2 and its alloys alone, the sizes were off by these amounts: static permittivity −31 to +145% (8 values).", "For ZrO2 and its alloys alone, the sizes were off by these amounts: static permittivity −11 to +27% (6 values); optical permittivity +9% (1 value).", "Laboratories differ by up to about half on these permittivities. Stiffnesses, piezoelectric constants, strained films and uncompensated vacancies weren't checked against measurements.", "Against denser k-meshes, in one or two doped cells, the semilocal permittivities, stiffnesses and e33 moved by 0.2% at most, and the shears' e by under 2%, but the one k-point splits tetragonal HfO2's two equal principal values by up to 6%.", "In 16 polar cells VASP, along our DFT code's patterns of shifts, differed on average by 2.9% in the ions' part of ε33, 3.7% in e33 and 0.6% in C33.", "In 3 doped hafnias, the standard deviation between two or three quasi-random arrangements was 0 to 2% in the monoclinic phase's mean static permittivity, 1 to 5% in the polar one's, 18 to 39% in the tetragonal one's and 7 to 43% in e33.", "In 5 doped zirconias, the standard deviation between two or three quasi-random arrangements was 0 to 1% in the monoclinic phase's mean static permittivity, 1 to 10% in the polar one's, 2 to 7% in the tetragonal one's and 3 to 32% in e33."], "doubts": ["Some of these results are doubtful; see the notes after them."], "phases": {"polar orthorhombic (Pca2₁)": {"mean_static_permittivity": {"r²SCAN+rVV10": 20.9, "r²SCAN": 21.7, "PBEsol": 22.3, "LDA": 21.1, "HSE06": 21.0}, "static_permittivity_11_22_33": {"r²SCAN+rVV10": [18.4, 22.6, 21.7], "r²SCAN": [18.9, 23.5, 22.6], "PBEsol": [19.6, 24.5, 22.9], "LDA": [18.7, 23.2, 21.6], "HSE06": [18.2, 22.5, 22.1]}, "mean_optical_permittivity": {"r²SCAN+rVV10": 4.65, "r²SCAN": 4.63, "PBEsol": 5.05, "LDA": 5.07, "HSE06": 4.34}, "e33_C_per_m2": {"r²SCAN+rVV10": -1.63, "r²SCAN": -1.56, "PBEsol": -1.61, "LDA": -1.73, "HSE06": -1.59}, "e31_C_per_m2": {"r²SCAN+rVV10": -1.54, "r²SCAN": -1.82, "PBEsol": -1.51, "LDA": -1.21, "HSE06": -1.86}, "e32_C_per_m2": {"r²SCAN+rVV10": -1.46, "r²SCAN": -1.5, "PBEsol": -1.47, "LDA": -1.43, "HSE06": -1.48}, "e15_C_per_m2": {"r²SCAN+rVV10": -0.18, "r²SCAN": -0.24, "PBEsol": -0.16, "LDA": -0.08, "HSE06": -0.25}, "e24_C_per_m2": {"r²SCAN+rVV10": 0.56, "r²SCAN": 0.54, "PBEsol": 0.61, "LDA": 0.66, "HSE06": 0.46}, "d33_pm_per_V": {"r²SCAN+rVV10": -3.0, "r²SCAN": -2.6, "PBEsol": -3.1, "LDA": -3.6, "HSE06": -2.7}, "d31_pm_per_V": {"r²SCAN+rVV10": -2.5, "r²SCAN": -3.8, "PBEsol": -2.5, "LDA": -1.0, "HSE06": -4.1}, "d32_pm_per_V": {"r²SCAN+rVV10": -1.9, "r²SCAN": -1.8, "PBEsol": -2.1, "LDA": -2.1, "HSE06": -1.6}, "d15_pm_per_V": {"r²SCAN+rVV10": -2.0, "r²SCAN": -3.0, "PBEsol": -2.0, "LDA": -0.8, "HSE06": -3.2}, "d24_pm_per_V": {"r²SCAN+rVV10": 5.9, "r²SCAN": 5.8, "PBEsol": 7.1, "LDA": 7.3, "HSE06": 4.8}, "d33f_pm_per_V": {"r²SCAN+rVV10": -4.35, "r²SCAN": -4.14, "PBEsol": -4.51, "LDA": -4.68, "HSE06": -4.2}, "C11_C22_C33_GPa": {"r²SCAN+rVV10": [378, 391, 377], "r²SCAN": [354, 388, 379], "PBEsol": [360, 371, 360], "LDA": [397, 390, 372], "HSE06": [345, 392, 383]}, "C23_C13_C12_GPa": {"r²SCAN+rVV10": [124, 113, 148], "r²SCAN": [122, 103, 137], "PBEsol": [119, 111, 143], "LDA": [128, 129, 162], "HSE06": [121, 97, 133]}, "C44_C55_C66_GPa": {"r²SCAN+rVV10": [93, 90, 129], "r²SCAN": [91, 82, 124], "PBEsol": [86, 82, 121], "LDA": [90, 92, 131], "HSE06": [93, 78, 123]}, "Hill_bulk_and_shear_moduli_GPa": {"r²SCAN+rVV10": [212, 112], "r²SCAN": [204, 108], "PBEsol": [204, 104], "LDA": [221, 110], "HSE06": [202, 107]}, "gap_eV": {"r²SCAN+rVV10": 4.22, "r²SCAN": 4.32, "PBEsol": 3.8, "LDA": 3.72, "HSE06": 5.51}, "lattice_constants_A": {"r²SCAN+rVV10": [5.232, 5.032, 5.033], "r²SCAN": [5.248, 5.045, 5.049], "PBEsol": [5.229, 5.033, 5.032], "LDA": [5.182, 4.992, 4.987], "HSE06": [5.247, 5.05, 5.053]}, "what_explains_them_in_r²SCAN+rVV10": {"volume_per_cation_site_A3": 33.13, "density_g_per_cm3": 10.261, "by_element": {"Be": {"coordination": 3.0, "bond_A": 1.565, "bader_charge_e": 1.76, "mean_born_charge_e": 1.98, "shift_against_O_pm_per_MV_per_cm": 0.13, "shift_against_O_pm_per_percent_of_strain": -0.06}, "Hf": {"coordination": 6.7, "bond_A": 2.126, "bader_charge_e": 2.73, "mean_born_charge_e": 5.19, "shift_against_O_pm_per_MV_per_cm": 0.7, "shift_against_O_pm_per_percent_of_strain": -1.17}, "O": {"coordination": 3.3, "bond_A": 2.1, "bader_charge_e": -1.37, "mean_born_charge_e": -2.58}}, "largest_shear_stress_that_the_held_shape_leaves_GPa": 0.8, "anions'_mean_polar_shift_A": 0.267, "vacancies'_and_guest_anions'_sites": [{"what": "anion vacancy", "bonded_sites": ["Be", "Hf", "Hf", "Hf"], "nearest_dopant_A": 2.1}], "effective_polar_frequency_per_cm": 310, "ions'_part_of_the_permittivity_33": {"linear": 17.1, "between fields of ±1 MV/cm": 17.1}, "with_the_ions_clamped": {"e33_C_per_m2": 0.59, "C33_GPa": 450}, "ions'_part_of_e33_C_per_m2": {"linear": -2.22, "between strains of ±0.5%": -2.23}}}, "tetragonal (P4₂/nmc)": {"mean_static_permittivity": {"r²SCAN+rVV10": 38.0, "r²SCAN": 36.5, "PBEsol": 39.3, "LDA": 33.2, "HSE06": 34.0}, "static_permittivity's_principal_values": {"r²SCAN+rVV10": [18.8, 42.5, 52.5], "r²SCAN": [19.2, 39.5, 50.7], "PBEsol": [20.1, 40.4, 57.3], "LDA": [20.5, 34.7, 44.3], "HSE06": [19.3, 37.4, 45.2]}, "mean_optical_permittivity": {"r²SCAN+rVV10": 4.66, "r²SCAN": 4.63, "PBEsol": 5.05, "LDA": 5.09, "HSE06": 4.36}, "gap_eV": {"r²SCAN+rVV10": 4.94, "r²SCAN": 4.95, "PBEsol": 4.41, "LDA": 4.22, "HSE06": 6.12}, "lattice_constants_A": {"r²SCAN+rVV10": [5.17, 5.055, 5.05], "r²SCAN": [5.191, 5.069, 5.062], "PBEsol": [5.164, 5.056, 5.05], "LDA": [5.098, 5.014, 5.012], "HSE06": [5.186, 5.072, 5.064]}, "share_of_Hf_and_Zr_with_eight_bonds_of_those_that_vacancies_allow": {"r²SCAN+rVV10": 0.63, "r²SCAN": 0.44, "PBEsol": 0.55, "LDA": 0.63, "HSE06": 0.44}, "no_value": {"r²SCAN+rVV10": "It's unstable against some strain, so nothing that rests on its stiffness is given."}, "what_explains_them_in_r²SCAN+rVV10": {"volume_per_cation_site_A3": 32.99, "density_g_per_cm3": 10.302, "by_element": {"Be": {"coordination": 3.8, "bond_A": 1.66, "bader_charge_e": 1.77, "mean_born_charge_e": 2.03, "shift_against_O_pm_per_MV_per_cm": 1.74}, "Hf": {"coordination": 6.5, "bond_A": 2.127, "bader_charge_e": 2.73, "mean_born_charge_e": 5.2, "shift_against_O_pm_per_MV_per_cm": 1.76}, "O": {"coordination": 3.2, "bond_A": 2.103, "bader_charge_e": -1.37, "mean_born_charge_e": -2.59}}, "largest_shear_stress_that_the_held_shape_leaves_GPa": 1.2, "anions'_mean_tetragonal_shift_along_a_b_c_A": [0.28, 0.04, 0.04], "vacancies'_and_guest_anions'_sites": [{"what": "anion vacancy", "bonded_sites": ["Be", "Hf", "Hf", "Hf"], "nearest_dopant_A": 2.1}], "effective_polar_frequency_per_cm": 215, "ions'_part_of_the_permittivity_33": {"linear": 37.8, "between fields of ±1 MV/cm": 41.4}}}, "monoclinic (P2₁/c)": {"mean_static_permittivity": {"r²SCAN+rVV10": 16.9, "r²SCAN": 17.3, "PBEsol": 17.9, "LDA": 17.1, "HSE06": 16.7}, "static_permittivity's_principal_values": {"r²SCAN+rVV10": [14.1, 17.9, 18.9], "r²SCAN": [14.4, 18.2, 19.3], "PBEsol": [14.8, 18.8, 20.0], "LDA": [14.1, 18.0, 19.2], "HSE06": [14.1, 17.4, 18.5]}, "mean_optical_permittivity": {"r²SCAN+rVV10": 4.51, "r²SCAN": 4.48, "PBEsol": 4.87, "LDA": 4.91, "HSE06": 4.2}, "Hill_bulk_and_shear_moduli_GPa": {"r²SCAN+rVV10": [195, 99]}, "gap_eV": {"r²SCAN+rVV10": 4.21, "r²SCAN": 4.3, "PBEsol": 3.82, "LDA": 3.73, "HSE06": 5.45}, "lattice_constants_A": {"r²SCAN+rVV10": [5.27, 5.084, 5.174], "r²SCAN": [5.297, 5.106, 5.174], "PBEsol": [5.275, 5.088, 5.17], "LDA": [5.221, 5.04, 5.135], "HSE06": [5.303, 5.117, 5.169]}, "what_explains_them_in_r²SCAN+rVV10": {"angles_deg": [90.0, 90.0, 99.2], "volume_per_cation_site_A3": 34.21, "density_g_per_cm3": 9.935, "by_element": {"Be": {"coordination": 3.0, "bond_A": 1.574, "bader_charge_e": 1.76, "mean_born_charge_e": 2.03, "shift_against_O_pm_per_MV_per_cm": 0.48}, "Hf": {"coordination": 6.6, "bond_A": 2.122, "bader_charge_e": 2.72, "mean_born_charge_e": 5.11, "shift_against_O_pm_per_MV_per_cm": 0.5}, "O": {"coordination": 3.3, "bond_A": 2.095, "bader_charge_e": -1.37, "mean_born_charge_e": -2.54}}, "largest_shear_stress_that_the_held_shape_leaves_GPa": 0.2, "vacancies'_and_guest_anions'_sites": [{"what": "anion vacancy", "bonded_sites": ["Be", "Hf", "Hf"], "nearest_dopant_A": 2.0}], "effective_polar_frequency_per_cm": 348, "ions'_part_of_the_permittivity_33": {"linear": 13.2, "between fields of ±1 MV/cm": 13.2}}}}, "changes": {"from": "HfO2, stress-free", "the polar phase's mean static permittivity": {"r²SCAN+rVV10": 0.0, "r²SCAN": 0.1, "PBEsol": 0.0, "LDA": 0.0, "HSE06": 0.2, "methods_agree_on_the_sign": "too close to tell"}, "the polar phase's e33, in C/m²": {"r²SCAN+rVV10": -0.23, "r²SCAN": -0.29, "PBEsol": -0.27, "LDA": -0.26, "HSE06": -0.29, "methods_agree_on_the_sign": "yes"}, "the polar phase's d33 with its plane clamped, in pm/V": {"r²SCAN+rVV10": -0.93, "r²SCAN": -1.04, "PBEsol": -1.09, "LDA": -1.04, "HSE06": -1.09, "methods_agree_on_the_sign": "yes"}, "the tetragonal phase's mean static permittivity": {"r²SCAN+rVV10": -41.6, "r²SCAN": -85.6, "PBEsol": -46.1, "LDA": -23.0, "HSE06": -47.3, "methods_agree_on_the_sign": "yes"}, "the monoclinic phase's mean static permittivity": {"r²SCAN+rVV10": -0.4, "r²SCAN": -0.3, "PBEsol": -0.3, "LDA": -0.4, "HSE06": -0.3, "methods_agree_on_the_sign": "yes"}}, "r²SCAN+rVV10_structure_of_the_polar_phase": {"cell_A": [[10.463, 0.0, 0.0], [0.0, 10.064, 0.0], [0.0, 0.0, 10.066]], "fractional_positions": {"Be": "0.9531 0.0874 0.9896", "Hf": "0.9834 0.9906 0.5030; 0.0016 0.7428 0.7430; 0.0167 0.7605 0.2452; 0.9834 0.4848 0.0034; 0.9830 0.4886 0.4973; 0.0158 0.2569 0.7512; 0.0164 0.2525 0.2485; 0.7721 0.9867 0.7580; 0.7730 0.9840 0.2437; 0.7385 0.7576 0.0017; 0.7358 0.7581 0.5002; 0.7658 0.4859 0.7517; 0.7670 0.4897 0.2491; 0.7304 0.2563 0.0016; 0.7357 0.2538 0.4987; 0.4825 0.9885 0.0014; 0.4905 0.9884 0.4961; 0.5183 0.7551 0.7487; 0.5187 0.7549 0.2507; 0.4852 0.4873 0.0043; 0.4855 0.4891 0.5002; 0.5184 0.2584 0.7492; 0.5174 0.2537 0.2518; 0.2760 0.0023 0.7391; 0.2659 0.9859 0.2494; 0.2393 0.7473 0.0088; 0.2344 0.7580 0.5039; 0.2645 0.4936 0.7538; 0.2655 0.4877 0.2548; 0.2335 0.2539 0.0020; 0.2329 0.2597 0.5000", "O": "0.8696 0.8392 0.8680; 0.8825 0.8556 0.6223; 0.8700 0.8557 0.3785; 0.8702 0.8346 0.1339; 0.9355 0.5744 0.8179; 0.8201 0.5912 0.5746; 0.9346 0.5876 0.3172; 0.8140 0.5796 0.0631; 0.8663 0.3472 0.8761; 0.8845 0.3531 0.6242; 0.8669 0.3541 0.3750; 0.8821 0.3505 0.1268; 0.9383 0.0882 0.8327; 0.8206 0.0909 0.5793; 0.9338 0.0884 0.3249; 0.8221 0.0888 0.0661; 0.6141 0.8894 0.8753; 0.6372 0.8941 0.6260; 0.6207 0.8906 0.3738; 0.6313 0.8959 0.1234; 0.6819 0.6543 0.8166; 0.5670 0.6586 0.5706; 0.6851 0.6564 0.3225; 0.5688 0.6560 0.0726; 0.6157 0.3930 0.8754; 0.6349 0.3923 0.6241; 0.6173 0.3913 0.3755; 0.6321 0.3914 0.1263; 0.6845 0.1572 0.8206; 0.5667 0.1597 0.5678; 0.6859 0.1554 0.3189; 0.5661 0.1577 0.0695; 0.3472 0.8661 0.8774; 0.3876 0.8566 0.6243; 0.3684 0.8507 0.3759; 0.3887 0.8500 0.1247; 0.4261 0.5963 0.8291; 0.3176 0.5911 0.5751; 0.4350 0.5859 0.3218; 0.3188 0.5842 0.0770; 0.3659 0.3561 0.8764; 0.3821 0.3569 0.6282; 0.3677 0.3523 0.3779; 0.3839 0.3514 0.1275; 0.4384 0.0910 0.8192; 0.3212 0.0897 0.5631; 0.4365 0.0836 0.3170; 0.3167 0.0874 0.0721; 0.1304 0.8914 0.6510; 0.1195 0.8943 0.3834; 0.1446 0.8788 0.1268; 0.1744 0.6726 0.8248; 0.0654 0.6590 0.5664; 0.1854 0.6562 0.3258; 0.0677 0.6514 0.0718; 0.1179 0.3933 0.8751; 0.1334 0.3958 0.6256; 0.1166 0.3895 0.3759; 0.1347 0.3904 0.1269; 0.1850 0.1569 0.8204; 0.0707 0.1572 0.5736; 0.1849 0.1572 0.3184; 0.0612 0.1605 0.0636"}}, "notes_on_the_results": {"doubts": ["In every method the tetragonal cell has distorted with the cell's own period, and only 44 to 63% of the Hf and Zr that could have eight bonds keep them. That can halve its permittivity.", "In r²SCAN+rVV10 the tetragonal cell would deform if it were wholly free, so its permittivity is only that of a held cell. The other methods weren't tested for that."]}, "run_times": ["one phase's search with PET-MAD, and its r²SCAN+rVV10 relaxations in our DFT code, 6 runs (95 atoms): 667 to 2,602 s each on 4 vCPUs (AMD EPYC).", "r²SCAN+rVV10 relaxations and responses to fields and strains, for 3 phases, in our DFT code (95 atoms): 4,023 s on 16 vCPUs (AMD EPYC).", "the phases relaxed again in r²SCAN, in our DFT code, with steps from PET-MAD (95 atoms): 149 s on 8 vCPUs (AMD EPYC).", "r²SCAN relaxations and responses to fields and strains, for 3 phases, in our DFT code (95 atoms): 2,019 s on 16 vCPUs (AMD EPYC).", "the phases relaxed again in PBEsol, in our DFT code, with steps from PET-MAD (95 atoms): 131 s on 8 vCPUs (AMD EPYC).", "PBEsol relaxations and responses to fields and strains, for 3 phases, in our DFT code (95 atoms): 1,868 s on 16 vCPUs (AMD EPYC).", "the phases relaxed again in LDA, in our DFT code, with steps from PET-MAD (95 atoms): 347 s on 8 vCPUs (AMD EPYC).", "LDA relaxations and responses to fields and strains, for 3 phases, in our DFT code (95 atoms): 1,311 s on 16 vCPUs (AMD EPYC).", "HSE06 relaxations and responses to fields and strains, for 3 phases, in our DFT code (95 atoms): 515 s on one H200."]}